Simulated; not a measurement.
{"material": "amorphous Ti₄₄Si₂₉Ta₂₇ oxide", "family": "optical oxide films and glasses", "design": {"base": "Ti", "second": "Si", "second_percent": 29, "third": "Ta", "third_percent": 27, "fourth": null, "fourth_percent": 0}, "nominal_atomic_percent": {"O": 68.1, "Si": 9.25, "Ta": 8.61, "Ti": 14.04}, "method": "One cell of this glass, which learned potentials quenched from the melt and DFT then relaxed. One cell's values scatter about the glass's. Springs kept the hot anions from pairing. So fast a quench leaves more disorder than a real glass has, and the composition may really crystallise or unmix. VASP then calculated the cells in r²SCAN+rVV10 at one k-point, without spin. A cell counts as relaxed if no force is over 0.15 eV/Å. A learned potential proposes how the ions follow a strain or a field, and directions in which it slides are pinned. That can leave one cell's modulus a fifth too high. The moduli are Voigt's averages, an upper bound. Neighbours are counted within 1.32 times the cation's usual distance to its three nearest anions, and their means are over the cations. The mean bond length averages each kind of bond's median. The formation energy is from the elements' crystals and molecules, whose runs had their own cutoff and k-meshes, with no correction. The electrons' responses are plain r²SCAN's. The spectrum is of independent electrons on a finer mesh, with the empty bands raised by HSE06's shift. Tauc's line is fitted where α is 30,000 to 200,000 per cm, and no gap is given where it ends well below the cells' lowest transitions. The index is at 633 nm, from ε∞ in a finite field, with that spectrum's dispersion.", "check_against_measurements": {"summary": "Against measurements on dense films and bulk glasses of oxides and oxynitrides, this method's mean error, and its root-mean-square error in a change, were: density 1% low and 5% (45 cases); Young's modulus 18% low and 21% (29 cases); index 1% high and 3% (34 cases); dielectric constant κ 3% low and 37% (76 cases); Tauc gap 13% low and 23% (31 cases, and 1 with no value). Over amorphous materials of all sorts, they were 1% high and 2% for 50 bond lengths, and 1% high and 13% for 53 coordination numbers. No formation energy or thermal conductivity was compared.", "properties": {"density": {"bar": "met", "least_change_taken_as_resolved": "12%"}, "Young's modulus": {"bar": "missed, with an error in a change of 21% (23% among films), against a bar of 11% and 64% for predicting no change", "least_change_taken_as_resolved": "26%"}, "refractive index": {"bar": "missed, with an error in a change of 4.1% among films, against a bar of 3.5% and 19% for predicting no change", "least_change_taken_as_resolved": "7%"}, "dielectric constant κ": {"bar": "missed, with an error in a change of 37% (45% among films), against a bar of 15% and 90% for predicting no change", "least_change_taken_as_resolved": "57%"}, "Tauc gap": {"bar": "missed, with an error in a change of 23%, against a bar of 9% and 39% for predicting no change", "least_change_taken_as_resolved": "26%"}, "mean bond length": {"bar": "missed, with an error in a change of 2.7% among films, against a bar of 2% and 22% for predicting no change", "least_change_taken_as_resolved": "4%"}, "mean coordination number": {"bar": "missed, with an error in a change of 13% (15% among films), against a bar of 10% and 69% for predicting no change", "least_change_taken_as_resolved": "17%"}}}, "atoms_in_the_cell": {"O": 68, "Si": 10, "Ta": 8, "Ti": 14}, "density_g_per_cm3": 4.317, "youngs_modulus_gpa": 81.367, "mean_coordination": 4.812, "mean_bond_length_angstrom": 1.83, "formation_energy_ev_per_atom": -3.101, "static_dielectric_constant": 12.909, "refractive_index": 1.986, "tauc_gap_ev": 4.309, "bulk_modulus_gpa": 59.523, "shear_modulus_gpa": 31.98, "electronic_dielectric_constant": 3.778, "hse06_gap_between_levels_at_gamma_ev": 4.281, "failures": [], "structure_from_the_learned_potential": {"cubic_cell_side_angstrom": 11.038, "positions_angstrom": {"O": [[9.259, 0.151, 4.771], [8.293, 9.791, 9.755], [6.69, 0.583, 1.276], [7.605, 9.803, 3.126], [2.502, 9.648, 0.264], [10.119, 8.911, 7.419], [0.311, 10.73, 2.987], [0.508, 9.745, 5.538], [5.183, 10.828, 4.29], [9.483, 9.894, 1.053], [3.241, 9.163, 6.327], [7.51, 7.184, 4.628], [10.994, 10.194, 9.887], [6.364, 3.519, 7.953], [8.341, 10.928, 7.378], [10.481, 7.23, 9.458], [9.266, 1.02, 10.638], [4.225, 8.06, 8.515], [5.538, 7.003, 10.518], [0.237, 6.451, 7.203], [3.742, 7.359, 1.486], [0.803, 7.139, 4.715], [9.198, 6.241, 3.119], [3.214, 10.879, 9.161], [3.399, 2.438, 0.371], [6.87, 2.472, 10.26], [7.983, 5.184, 6.548], [4.521, 0.386, 6.894], [10.828, 3.055, 1.608], [0.049, 0.867, 6.837], [2.238, 3.985, 9.466], [6.643, 4.583, 4.542], [3.997, 0.221, 1.894], [0.017, 2.196, 4.284], [7.703, 3.447, 1.548], [3.026, 6.655, 6.622], [0.238, 3.433, 7.505], [9.01, 3.873, 3.619], [0.642, 5.457, 2.43], [7.409, 7.584, 1.607], [4.467, 4.148, 5.828], [5.822, 5.305, 2.021], [1.61, 8.341, 8.244], [6.864, 8.74, 7.843], [7.155, 2.057, 3.878], [1.624, 8.031, 2.27], [9.421, 5.391, 0.502], [2.725, 9.654, 3.759], [4.807, 4.227, 10.099], [5.24, 9.028, 2.041], [10.108, 5.129, 5.481], [2.332, 2.167, 2.749], [2.339, 0.945, 5.156], [1.143, 1.668, 9.334], [8.893, 2.651, 6.151], [9.935, 8.721, 3.509], [5.628, 6.106, 7.287], [4.912, 2.657, 2.52], [4.583, 1.97, 9.0], [6.027, 10.877, 8.939], [2.851, 5.008, 0.775], [7.661, 6.561, 9.295], [1.157, 0.817, 0.832], [2.422, 2.487, 7.166], [3.281, 5.816, 3.629], [9.3, 4.433, 8.842], [9.163, 1.262, 2.365], [1.535, 4.689, 5.502]], "Si": [[5.685, 3.074, 9.343], [3.302, 3.923, 10.711], [9.527, 10.431, 10.575], [7.411, 10.165, 8.434], [4.565, 0.442, 8.515], [3.003, 8.042, 7.475], [0.068, 7.825, 8.081], [1.538, 2.949, 8.431], [0.463, 5.916, 5.703], [3.66, 1.835, 1.87]], "Ta": [[3.658, 10.718, 5.381], [5.671, 6.966, 1.305], [3.212, 9.228, 1.878], [0.772, 8.927, 3.958], [10.018, 4.678, 2.111], [1.577, 0.073, 10.252], [7.903, 1.804, 0.658], [6.008, 7.293, 8.648]], "Ti": [[6.017, 10.581, 2.687], [8.917, 2.006, 4.41], [9.962, 10.545, 6.467], [9.246, 5.939, 9.806], [0.623, 1.654, 2.501], [6.432, 3.528, 2.961], [2.325, 6.137, 2.142], [6.15, 4.551, 6.507], [9.488, 10.546, 2.786], [8.308, 5.461, 4.691], [9.532, 4.062, 7.077], [1.062, 2.044, 5.931], [8.275, 7.882, 3.19], [3.23, 5.337, 5.394]]}}, "structure_relaxed_by_dft": {"cubic_cell_side_angstrom": 11.028, "positions_angstrom": {"O": [[9.272, 0.129, 4.76], [8.277, 9.768, 9.723], [6.719, 0.625, 1.262], [7.605, 9.798, 3.109], [2.509, 9.623, 0.245], [10.099, 8.882, 7.391], [0.31, 10.697, 2.979], [0.542, 9.737, 5.546], [5.208, 10.817, 4.277], [9.483, 9.877, 1.03], [3.283, 9.17, 6.31], [7.487, 7.166, 4.662], [10.973, 10.169, 9.836], [6.357, 3.491, 7.963], [8.344, 10.906, 7.344], [10.492, 7.26, 9.476], [9.266, 1.017, 10.597], [4.224, 8.055, 8.506], [5.526, 6.998, 10.504], [0.27, 6.443, 7.23], [3.766, 7.358, 1.594], [0.795, 7.123, 4.714], [9.158, 6.22, 3.129], [3.213, 10.848, 9.121], [3.375, 2.473, 0.381], [6.886, 2.531, 10.304], [7.953, 5.153, 6.564], [4.498, 0.452, 6.871], [10.776, 3.04, 1.548], [0.068, 0.869, 6.818], [2.218, 3.998, 9.451], [6.637, 4.556, 4.541], [3.98, 0.245, 1.892], [0.004, 2.18, 4.263], [7.804, 3.493, 1.585], [3.0, 6.663, 6.603], [0.212, 3.426, 7.518], [9.038, 3.86, 3.686], [0.609, 5.415, 2.446], [7.398, 7.586, 1.631], [4.451, 4.102, 5.813], [5.847, 5.281, 2.017], [1.613, 8.381, 8.22], [6.866, 8.703, 7.79], [7.173, 2.033, 3.83], [1.616, 8.028, 2.262], [9.396, 5.446, 0.518], [2.724, 9.646, 3.752], [4.791, 4.245, 10.091], [5.26, 9.071, 1.967], [10.082, 5.142, 5.541], [2.285, 2.184, 2.734], [2.341, 0.962, 5.114], [1.152, 1.655, 9.32], [8.866, 2.622, 6.169], [9.92, 8.703, 3.519], [5.594, 6.065, 7.273], [4.9, 2.666, 2.526], [4.597, 1.949, 9.054], [6.021, 10.84, 8.889], [2.832, 5.056, 0.76], [7.66, 6.562, 9.282], [1.141, 0.787, 0.814], [2.41, 2.502, 7.149], [3.24, 5.767, 3.634], [9.291, 4.435, 8.874], [9.209, 1.252, 2.361], [1.525, 4.664, 5.519]], "Si": [[5.685, 3.077, 9.373], [3.281, 3.955, 10.699], [9.512, 10.415, 10.538], [7.407, 10.13, 8.389], [4.565, 0.445, 8.497], [3.008, 8.053, 7.455], [0.079, 7.83, 8.082], [1.522, 2.949, 8.424], [0.468, 5.91, 5.724], [3.632, 1.86, 1.875]], "Ta": [[3.673, 10.731, 5.358], [5.665, 6.952, 1.301], [3.228, 9.243, 1.873], [0.78, 8.921, 3.951], [9.958, 4.649, 2.112], [1.579, 0.042, 10.216], [7.961, 1.839, 0.674], [5.995, 7.272, 8.622]], "Ti": [[6.031, 10.606, 2.658], [8.925, 1.988, 4.437], [9.974, 10.525, 6.451], [9.248, 5.967, 9.813], [0.58, 1.638, 2.457], [6.436, 3.528, 2.957], [2.28, 6.136, 2.158], [6.124, 4.509, 6.511], [9.469, 10.507, 2.767], [8.305, 5.442, 4.716], [9.495, 4.04, 7.114], [1.068, 2.046, 5.897], [8.248, 7.864, 3.221], [3.224, 5.315, 5.401]]}}, "run_times": ["melt and quench on the learned potential PET-MAD-S 1.6 (with VASP's single points, to correct its pressure), 6 runs (97 to 104 atoms): 5,312 to 11,431 s each on 4 vCPUs (AMD EPYC).", "r²SCAN+rVV10 relaxation in VASP, 6 runs (97 to 104 atoms): 574 to 7,866 s each on 16 vCPUs (AMD EPYC, Intel Xeon).", "r²SCAN response to a field in VASP, 4 runs (97 to 104 atoms): 1,781 to 2,613 s each on 16 vCPUs (AMD EPYC).", "r²SCAN+rVV10 force constants in VASP, 4 runs (97 to 104 atoms): 523 to 1,175 s each on 16 vCPUs (AMD EPYC, Intel Xeon).", "r²SCAN+rVV10 elastic constants in VASP, 5 runs (97 to 104 atoms): 698 to 1,655 s each on 16 vCPUs (AMD EPYC, Intel Xeon).", "HSE06 levels in VASP, 4 runs (97 to 104 atoms): 246 to 472 s each on 16 vCPUs (AMD EPYC).", "r²SCAN optical spectrum in VASP, 4 runs (97 to 104 atoms): 477 to 809 s each on 16 vCPUs (AMD EPYC, Intel Xeon).", "r²SCAN+rVV10 elastic constants in VASP, with no result: 1,464 s on 16 vCPUs (AMD EPYC)."]}